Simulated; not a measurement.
{"formula": "NbVSb4", "space_group": "Cm", "property": "plasma frequency and Fermi velocity", "method": {"name": "r²SCAN", "program": "The DFT code and BoltzTraP2 26.3.1", "known_error": "In our tests on 28 metals, its plasma frequencies missed the measured ones by 13% in the median and were mostly too high, most of all in the magnets Fe and FeSn, at 1.7 and 2.6 times the measured."}, "notes": ["BoltzTraP2 interpolated the bands from 3376 irreducible k-points. The sums over the Fermi surface are at 300 K, without spin–orbit coupling. The plasma frequency is Drude's, unscreened. All electrons are taken to have one mean free path λ, which isn't calculated. Correlations that make electrons heavier are left out.", "These are the figures of the magnetic order that is given, and can change much with that order."], "caution": "Some of these results are doubtful; see the notes after them.", "values": {"plasma_frequency_eV": 1.19, "rms_fermi_velocity_1e5_m_per_s": 2.75, "resistivity_times_mean_free_path_1e-16_ohm_m2": 102, "lowest_plasma_frequency_eV": 0.97, "highest_plasma_frequency_eV": 1.38, "resistivity_times_mean_free_path_along_best_axis_1e-16_ohm_m2": 81.1, "resistivity_times_mean_free_path_along_worst_axis_1e-16_ohm_m2": 142}, "structure": {"cell": {"a": 10.166, "b": 3.645, "c": 8.241, "beta": 120.5}, "sites": [["Nb", "2a", 0, 0, 0], ["V", "2a", 0.3013, 0, 0.3797], ["Sb", "2a", 0.2962, 0, 0.7198], ["Sb", "2a", 0.5587, 0, 0.304], ["Sb", "2a", 0.7493, 0, 0.0869], ["Sb", "2a", 0.9929, 0, 0.6412]], "relaxed_in": "r²SCAN", "starting_structure": "a calculated one from the Open Quantum Materials Database"}, "ground_state": {"method": "r²SCAN", "program": "dft", "energy_above_hull_meV_per_atom": 51, "magnetic_order": "antiferromagnetic", "kind_of_order_is_decided_in_this_method": false}, "notes_on_the_results": {"notes": ["The plasma frequency is 1.38 eV at 11° from [101], 1.17 along b and 0.97 at 2° from [10−1], with a root mean square of 1.19. On their own k-mesh, these sums have 0.16 states per eV and atom at the Fermi level.", "The resistivity times λ is 81.1 × 10⁻¹⁶ Ω m² at 8° from [101], 98.9 along b and 142 at 6° from [10−1], with a harmonic mean of 102.", "In this method it has few carriers, whose number rests on a slight overlap of the bands, so these figures are only rough.", "The remaining notes are on the crystal's structure and ground state.", "The magnetic order is undecided, since the lowest states are too close to rank with confidence. Only some starts reach its moments, and DFT often gives such a metal moments that the real one lacks, so this one's may not be real."]}, "run_times": {"this_property": ["r²SCAN single point with band energies, 11 runs (12 atoms, 432 k-points, spin-polarised): from 96 s (bands at 158 k-points) to 3.8 min (bands at 844 k-points) on 16 vCPUs (AMD EPYC), summing to 31 min.", "BoltzTraP2, band interpolation and Boltzmann transport, 3 runs (12 atoms, 10 bands): from 4 s (158 irreducible k-points) to 5 s (1,102 irreducible k-points) on 4 vCPUs (AMD EPYC), summing to 13 s.", "BoltzTraP2, band interpolation and Boltzmann transport (12 atoms, 10 bands, 3,376 irreducible k-points): 37 s on 32 vCPUs (AMD EPYC).", "Together these used 8.6 vCPU-hours."]}}